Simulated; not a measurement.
{"formula": "AgHg2AlSe4", "space_group": "I-42m", "property": "Raman spectrum", "method": {"name": "harmonic modes at Γ, from force constants by displacements in r²SCAN+rVV10, and Born charges and Raman tensors by perturbation theory in r²SCAN, with Placzek's formula for a powder's areas at 532 nm and 300 K, off resonance", "program": "The DFT code, with our own scripts for the modes, their symmetries and their areas", "known_error": "In our tests on 40 insulators, half of 110 measured Raman lines were met within 1.4%, and nine in ten within 7%."}, "notes": ["Strongest means of largest area. Widths aren't calculated, and a narrow line may stand taller.", "Only a few kinds of bond are examined in naming a mode's motion, so it may also stretch others.", "Wavevectors q are in the reciprocal axes of the conventional cell.", "The values leave out spin–orbit coupling.", "The remaining notes are on the crystal's structure and ground state.", "r²SCAN+rVV10 puts Cu's and Ag's filled d levels too high, so such a compound's gap is typically 0.6 to 1.1 eV too narrow, and can close."], "caution": "Some of these results are doubtful; see the notes after them.", "values": {"lines_allowed_by_symmetry": 14, "strongest_line_cm-1": null, "strongest_line_percent_of_area": null, "strongest_line_efficiency_1e-9_per_cm_per_sr": null, "total_efficiency_1e-9_per_cm_per_sr": null, "lines": [{"frequency_cm-1": 13, "symmetry": "E", "area_percent_of_strongest": null, "kinetic_energy_and_motion": "Hg 37%, Ag 36%, Se 26%"}, {"frequency_cm-1": 21, "symmetry": "B1", "area_percent_of_strongest": null, "kinetic_energy_and_motion": "Hg 89%"}, {"frequency_cm-1": 46, "symmetry": "E", "area_percent_of_strongest": null, "kinetic_energy_and_motion": "Hg 73%, Se 21%"}, {"frequency_cm-1": 54, "symmetry": "B2", "area_percent_of_strongest": null, "kinetic_energy_and_motion": "Ag 72%, Se 16%"}, {"frequency_cm-1": 112, "symmetry": "E", "area_percent_of_strongest": null, "kinetic_energy_and_motion": "Se 37%, Ag 36%, Hg 22%"}, {"frequency_cm-1": 119, "symmetry": "B2", "area_percent_of_strongest": null, "kinetic_energy_and_motion": "Se 50%, Hg 46%"}, {"frequency_cm-1": 156, "symmetry": "B2", "area_percent_of_strongest": null, "kinetic_energy_and_motion": "Se 79%, Ag 15%"}, {"frequency_cm-1": 158, "symmetry": "A1", "area_percent_of_strongest": null, "kinetic_energy_and_motion": "Se 100%"}, {"frequency_cm-1": 163, "symmetry": "E", "area_percent_of_strongest": null, "kinetic_energy_and_motion": "Se 77%"}, {"frequency_cm-1": 168, "symmetry": "E", "area_percent_of_strongest": null, "kinetic_energy_and_motion": "Se 84%"}, {"frequency_cm-1": 188, "symmetry": "B1", "area_percent_of_strongest": null, "kinetic_energy_and_motion": "Se 89%"}, {"frequency_cm-1": 202, "symmetry": "A1", "area_percent_of_strongest": null, "kinetic_energy_and_motion": "Se 100%"}, {"frequency_cm-1": 333, "symmetry": "B2", "area_percent_of_strongest": null, "kinetic_energy_and_motion": "Al 82%, Se 18%; stretches Al–Se"}, {"frequency_cm-1": 349, "symmetry": "E", "area_percent_of_strongest": null, "kinetic_energy_and_motion": "Al 82%, Se 18%; stretches Al–Se"}], "optical_modes_by_where_symmetry_allows_them": {"Raman": "2A1 + 2B1", "Raman and infrared": "4B2 + 6E", "neither Raman nor infrared": "A2"}, "mean_electronic_permittivity": 8.96}, "structure": {"cell": {"a": 6.065, "c": 11.549}, "sites": [["Ag", "2a", 0, 0, 0], ["Hg", "4d", 0, 0.5, 0.25], ["Al", "2b", 0, 0, 0.5], ["Se", "8i", 0.233, 0.233, 0.3857]], "relaxed_in": "r²SCAN+rVV10", "starting_structure": "a calculated one from the Alexandria database"}, "ground_state": {"method": "r²SCAN+rVV10", "program": "dft", "energy_above_hull_meV_per_atom": 17, "magnetic_order": "none"}, "notes_on_the_results": {"notes": ["In r²SCAN+rVV10 the least direct gap is only 0.43 eV, under our limit of 0.7 eV, below which a response of third order depends strongly on the gap, and may not be converged. So the lines' areas are unsettled, and nothing that rests on them counts as a value.", "Its lines under 50 cm⁻¹ aren't counted among the strongest, in the shares or in the efficiencies. They lie close to the laser's own line, and their areas go nearly as the inverse square of an unsure frequency. As calculated, and in percent of the strongest line above 50 cm⁻¹, those areas are 282 at 13, 2 at 21 and 138 at 46 cm⁻¹.", "By the unsettled areas, the line of largest area above 50 cm⁻¹, at 112 cm⁻¹ and of symmetry E, has an efficiency of 5850 × 10⁻⁹ per cm and steradian, and 35% of the area of all the transverse lines above 50 cm⁻¹. Together, they have 16694 × 10⁻⁹ per cm and steradian.", "The line at 158 cm⁻¹ is 89% as strong as the strongest, so a small error could make them change places.", "With a least direct gap of only 0.43 eV in r²SCAN+rVV10, the Raman strengths are rough, and in our test a gap of 1.2 eV gave ZnO the wrong strongest line. They grow fast as a gap narrows, so any error in the gap shows in them, and a laser of 2.33 eV that is near the real gap, or above it, gives other strengths, by resonance.", "The lowest frequency is too near zero to tell whether the crystal would distort, since for such a vibration a real one under 20 cm⁻¹ can't be told from an imaginary one.", "The polar mode at 13 cm⁻¹ is so soft that a small error in the forces would move it far.", "Polar modes are given at their transverse frequencies, with only the Raman area that is scattered within about 15 cm⁻¹ of those. Their longitudinal and oblique waves scatter at other frequencies, up to 361 cm⁻¹, and are left out of the lines, the total and the shares.", "Its harmonic spectrum, by frozen waves, leaves it unsettled whether any mode is imaginary. The lowest came out at 3i cm⁻¹ at the zone-boundary point q = (0, 0, 1)."]}, "run_times": {"this_property": ["r²SCAN+rVV10 finite-difference Γ-point phonons with their ground state, 2 runs (8 atoms): 76 s (200 k-points) and 5.0 min (800 k-points) on 16 vCPUs (AMD EPYC).", "r²SCAN DFPT permittivity and Born charges with their ground state (8 atoms, 200 k-points, further k-points of its own for the field's response): 31 s on 16 vCPUs (AMD EPYC).", "r²SCAN DFPT Raman tensors and χ⁽²⁾ with their ground state (8 atoms, 4×4×4 k-mesh, 7×7×7 k-mesh for the density and further k-points of its own for the field's response): 14 min on 16 vCPUs (AMD EPYC).", "Together these used 5.5 vCPU-hours."]}}